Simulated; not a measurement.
{"formula": "CsTi3F9", "space_group": "C2/m", "property": "plasma frequency and Fermi velocity", "method": {"name": "r²SCAN+U (U = 1.4 eV on Ti)", "program": "The DFT code and BoltzTraP2 26.3.1", "known_error": "In our tests on 28 metals, its plasma frequencies missed the measured ones by 13% in the median and were mostly too high, most of all in the magnets Fe and FeSn, at 1.7 and 2.6 times the measured."}, "notes": ["BoltzTraP2 interpolated the bands from 815 irreducible k-points. The sums over the Fermi surface are at 300 K, without spin–orbit coupling. The plasma frequency is Drude's, unscreened. All electrons are taken to have one mean free path λ, which isn't calculated. Correlations that make electrons heavier are left out.", "These figures depend on the U, and this method can leave a real Mott insulator metallic.", "These are the figures of the magnetic order that is given, and can change much with that order.", "The remaining notes are on the crystal's structure and ground state.", "r²SCAN+U can choose the wrong magnetic order, or give one to a crystal that really has none.", "A U can give moments to a compound with one d electron that really has none, as it does the metal SrVO₃, and VO₂, whose ions really pair.", "With a U, an order of the d orbitals can distort a crystal far more than it really does."], "caution": "The crystal's structure or ground state is in some doubt; see the notes after the results.", "values": {"plasma_frequency_eV": 1.17, "rms_fermi_velocity_1e5_m_per_s": 1.87, "resistivity_times_mean_free_path_1e-16_ohm_m2": 70.7, "lowest_plasma_frequency_eV": 0.33, "highest_plasma_frequency_eV": 1.87, "resistivity_times_mean_free_path_along_best_axis_1e-16_ohm_m2": 29.0, "resistivity_times_mean_free_path_along_worst_axis_1e-16_ohm_m2": 849, "spin_polarisation_of_current_percent": 100}, "structure": {"cell": {"a": 7.711, "b": 13.311, "c": 3.964, "beta": 90.96}, "sites": [["Cs", "2a", 0, 0, 0], ["Ti", "2d", 0, 0.5, 0.5], ["Ti", "4f", 0.25, 0.25, 0.5], ["F", "2b", 0, 0.5, 0], ["F", "4e", 0.25, 0.25, 0], ["F", "4h", 0, 0.2027, 0.5], ["F", "8j", 0.2005, 0.3992, 0.5067]], "relaxed_in": "r²SCAN+U (U = 1.4 eV on Ti)", "starting_structure": "a calculated one from the Alexandria database"}, "ground_state": {"method": "r²SCAN+U", "program": "dft", "energy_above_hull_meV_per_atom": 4, "magnetic_order": "ferromagnetic", "kind_of_order_is_decided_in_this_method": false}, "notes_on_the_results": {"notes": ["The plasma frequency is 1.87 eV along c, 0.69 along a and 0.33 along b, with a root mean square of 1.17.", "The resistivity times λ is 29.0 × 10⁻¹⁶ Ω m² along c, 147 along a and 849 along b, with a harmonic mean of 70.7.", "The mean plasma frequency is 1.17 eV for the majority spin and 0.00 eV for the minority spin, which add in squares. In these sums the two spins have 0.23 and 0.00 states per eV and atom. With one relaxation time, the current's spin polarisation is 100%, in favour of the majority spin.", "The remaining notes are on the crystal's structure and ground state.", "The crystal's relaxation began in space group P6/mmm with 13 atoms in the primitive cell, and didn't keep that symmetry.", "The magnetic order is undecided, since the lowest states are too close to rank with confidence.", "The ground state's Fermi level lies about 0.6 eV above a gap of about 0.3 eV, with 1 electron between them for every 13 atoms.", "The crystal comes out as a metal with its U, which suits insulators: a U favours moments, and an order of charges or orbitals that would open a gap can be missed."]}, "run_times": {"this_property": ["r²SCAN+U single point with band energies, 5 runs (13 atoms, 448 k-points, spin-polarised): from 45 s (bands at 109 k-points) to 71 s (bands at 319 k-points) on 16 vCPUs (Intel Xeon), summing to 4.8 min.", "BoltzTraP2, band interpolation and Boltzmann transport, 3 runs (13 atoms, 3 bands): from 3 s (109 irreducible k-points) to 6 s (815 irreducible k-points) on 4 vCPUs (AMD EPYC), summing to 12 s.", "Together these used 78 vCPU-minutes."]}}